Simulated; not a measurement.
{"formula": "NaCdAs", "space_group": "Pnma", "property": "elastic stiffness", "method": {"name": "r²SCAN, from the stresses under strains of about 2% with the atoms relaxed, at 0 K", "program": "dft", "known_error": "In our tests of r²SCAN on semiconductors and insulators without moments, the bulk modulus was typically 6% from the measured one (167 crystals), and the shear modulus 4%, mostly too high (57)."}, "notes": ["The constants are the independent ones, in Voigt's notation, with x along a and y in the plane of a and b.", "The first three moduli are a polycrystal's, as Hill's means of Reuss's and Voigt's bounds, and they give the sound speeds and the Debye temperature. The hydrostatic bulk modulus is a single crystal's, in the limit of zero pressure. The minimum conductivity is Cahill's estimate of what vibrations alone would carry in the same solid fully disordered, at high temperature, and isn't the crystal's.", "An elastically stable crystal can still have unstable vibrations."], "caution": "The crystal's structure or ground state is in some doubt; see the notes after the results.", "values": {"bulk_modulus_GPa": 44.6, "shear_modulus_GPa": 22.6, "young_modulus_GPa": 58.0, "poisson_ratio": 0.28, "elastically_stable": true, "elastic_constants_GPa": {"C11": 70.3, "C12": 17.3, "C13": 27.8, "C22": 85.8, "C23": 37.2, "C33": 87.6, "C44": 24.5, "C55": 25.0, "C66": 13.9}, "density_g_per_cm3": 5.14, "hydrostatic_bulk_modulus_GPa": 43.9, "bulk_modulus_bounds_GPa": [43.9, 45.4], "shear_modulus_bounds_GPa": [21.7, 23.4], "universal_anisotropy_index": 0.42, "bulk_over_shear_modulus": 1.98, "young_moduli_along_x_y_z_GPa": [61.0, 69.5, 65.3], "linear_compressibilities_along_x_y_z_per_TPa": [10.4, 7.4, 4.96], "longitudinal_sound_speed_km_per_s": 3.81, "transverse_sound_speed_km_per_s": 2.1, "mean_sound_speed_km_per_s": 2.34, "debye_temperature_K": 246, "minimum_lattice_thermal_conductivity_W_per_m_K": 0.56}, "structure": {"cell": {"a": 7.549, "b": 4.461, "c": 8.071}, "sites": [["Na", "4c", 0.018, 0.25, 0.1741], ["Cd", "4c", 0.1507, 0.25, 0.5749], ["As", "4c", 0.2782, 0.25, 0.8912]], "relaxed_in": "r²SCAN", "starting_structure": "a measured one from the Crystallography Open Database"}, "ground_state": {"method": "r²SCAN", "program": "dft", "energy_above_hull_meV_per_atom": 0, "magnetic_order": "none"}, "notes_on_the_results": {"notes": ["The remaining notes are on the crystal's structure and ground state.", "Learned potentials relaxed some other structures of this formula and put them higher, and DFT didn't calculate them, so one may still be lower.", "In r²SCAN, a gap as narrow as this crystal's is often half the real one, or less."]}, "run_times": {"this_property": ["r²SCAN relaxation in a fixed cell for the elastic constants, 6 runs (12 atoms, 1,215 k-points): from 3.1 min to 3.9 min (both of those: 4 steps) on 16 vCPUs (AMD EPYC), summing to 20 min."]}}